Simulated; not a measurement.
{"material": "amorphous Sr₀.₈Ca₀.₂O₁ on 4H-SiC", "family": "amorphous insulators on GaN and silicon carbide", "design": {"channel": "4H-SiC", "host": "Sr", "guest": "Ca", "share": 0.2, "nitrogen": 0}, "what": "band alignment of amorphous Sr₀.₈Ca₀.₂O₁ on 4H-SiC(0001)", "method": "The line-up is the mean of 10 stacks in r²SCAN, and the insulator's edges are the median of 6 vibrating cells in dielectric-dependent PBE0. All were quenched with the learned potential PET-MAD. The channel's edges are HSE06's, with spin–orbit coupling. The code is our DFT code, but for the channel's lattice and spin–orbit shift and the permittivity, which are VASP's. The interfaces are abrupt, with no interlayer. A stack has a gap if r²SCAN gives it over 0.3 eV at its one k-point. The others are averaged in, and the barriers are unsound if they are the majority. The optical permittivity is from r²SCAN in VASP.", "check_against_measurements": {"summary": "Barriers for holes were compared with 18 photoemission values from three groups, mostly of simple oxides on GaN. A change of insulator within one group's values was 0.63 eV off, against 1.03 eV for predicting no change, but among the metal oxides alone it was hardly better than predicting no change. Barriers for electrons failed the same check (1.6 eV off, no better than no change), and oxynitrides, the interface's own dipole and the other properties are unchecked.", "properties": {"barrier for holes": {"bar": "missed, with an error in a change of 0.63 eV, where 0.5 was allowed and predicting no change gives 1.03", "least_change_taken_as_resolved": "0.65 eV"}}, "failed": {"barrier for electrons": "an error in a change of 1.63 eV, against a bar of 0.50 and 1.60 for predicting no change"}}, "known_limit": "Against 12 measured cases on GaN and SiC, ten of this method's conduction edges were within about 0.8 eV, as often high as low. MgO's was about 3 eV too low, and that of an oxide of Al and Ti 1.5 eV too high. So a change in the barrier for electrons between insulators was no better than predicting none.", "caveats": ["By our own rule, a cell is partly crystallised if its cations' strongest Bragg peak is over half a perfect crystal's. Glassy ones have 0.15 to 0.4 of it, and some lie between.", "The hybrid's gaps of these glasses can miss those of real films by about 2 eV either way. Silica's is 9.9 eV against a measured 8.9 (Afanas'ev and Stesmans, 2000), and MgO's barriers on GaN are 2.3 eV for holes and 0.1 for electrons, against a measured 1.2 and 2.8 (Supardan and colleagues, 2019)."], "percent_of_stacks_with_a_gap": 70.0, "channel_gap_ev": 3.137, "values": {"electron_barrier_ev": -0.493, "hole_barrier_ev": 1.608, "insulator_gap_ev": 4.252}, "standard_errors_of_sampling": {"electron_barrier_ev": 0.229, "hole_barrier_ev": 0.198, "insulator_gap_ev": 0.121}, "partly_crystallised_but_counted_with_the_rest": {"stacks": "2 of 10", "cells_of_the_glass": "0 of 6"}, "definitions": "The barrier for holes is the channel's valence edge less the insulator's, and that for electrons is the insulator's conduction edge less the channel's. By our own rule, the glass's valence edge passes over one filled level for every 20 anions, which in oxides usually puts it 0.2 to 0.7 eV under the highest, and with nitrogen can put it further. Its conduction edge passes over up to as many empty levels that are spread over fewer than ten atoms.", "run_times": ["r²SCAN and HSE06 on the channel's crystal in our DFT code (8 atoms): 8 s on 16 vCPUs (Intel Xeon).", "melt, quench and vibrations of the glass with PET-MAD, 6 runs (100 atoms): 1,116 to 1,822 s each on 4 vCPUs (AMD EPYC).", "r²SCAN relaxation of the glass in our DFT code, 6 runs (100 atoms): 267 to 800 s each on 16 vCPUs (Intel Xeon).", "levels of the glass in our DFT code, once with HSE06 and twice with dielectric-dependent PBE0, 6 runs (100 atoms): 283 to 463 s each on 16 vCPUs (AMD EPYC, Intel Xeon).", "melt and quench of the insulator on the channel with PET-MAD, 10 runs (280 atoms): 740 to 1,769 s each on 16 vCPUs (AMD EPYC, Intel Xeon).", "r²SCAN relaxation of the stack in our DFT code, 10 runs (376 atoms): 290 to 1,517 s each on 16 vCPUs (AMD EPYC, Intel Xeon)."]}